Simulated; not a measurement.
{"formula": "Y2Fe2RhIr2B4", "space_group": "Fmmm", "property": "plasma frequency and Fermi velocity", "method": {"name": "r²SCAN", "program": "The DFT code and BoltzTraP2 26.3.1", "known_error": "In our tests on 28 metals, its plasma frequencies missed the measured ones by 13% in the median and were mostly too high, most of all in the magnets Fe and FeSn, at 1.7 and 2.6 times the measured."}, "notes": ["BoltzTraP2 interpolated the bands from 636 irreducible k-points. The sums over the Fermi surface are at 300 K, without spin–orbit coupling. The plasma frequency is Drude's, unscreened. All electrons are taken to have one mean free path λ, which isn't calculated. Correlations that make electrons heavier are left out.", "The remaining notes are on the crystal's structure and ground state.", "r²SCAN puts the magnetic metals Cr, Fe and Co too low in energy beside many of their compounds, so one that has been made can seem unstable, most of all where that element is among its competing phases."], "structure": {"cell": {"a": 5.338, "b": 9.491, "c": 11.033}, "sites": [["Y", "8i", 0, 0, 0.3545], ["Fe", "8f", 0.25, 0.25, 0.25], ["Rh", "4a", 0, 0, 0], ["Ir", "8e", 0.25, 0.25, 0], ["B", "16m", 0, 0.1643, 0.1404]], "relaxed_in": "r²SCAN", "starting_structure": "a calculated one from the Open Quantum Materials Database"}, "values": {"plasma_frequency_eV": 3.23, "rms_fermi_velocity_1e5_m_per_s": 3.18, "resistivity_times_mean_free_path_1e-16_ohm_m2": 16.3, "lowest_plasma_frequency_eV": 3.02, "highest_plasma_frequency_eV": 3.54, "resistivity_times_mean_free_path_along_best_axis_1e-16_ohm_m2": 14.2, "resistivity_times_mean_free_path_along_worst_axis_1e-16_ohm_m2": 17.7}, "ground_state": {"method": "r²SCAN", "program": "dft", "energy_above_hull_meV_per_atom": 90, "magnetic_order": "none"}, "notes_on_the_results": {"notes": ["The plasma frequency is 3.54 eV along c, 3.11 along b and 3.02 along a, with a root mean square of 3.23. On their own k-mesh, these sums have 0.50 states per eV and atom at the Fermi level.", "The resistivity times λ is 14.2 × 10⁻¹⁶ Ω m² along c, 17.6 along a and 17.7 along b, with a harmonic mean of 16.3."]}, "run_times": {"this_property": ["r²SCAN single point with band energies, 5 runs (11 atoms, 360 k-points): from 9 s (bands at 99 k-points) to 16 s (bands at 320 k-points) on 16 vCPUs (AMD EPYC), summing to 68 s.", "BoltzTraP2, band interpolation and Boltzmann transport, 3 runs (11 atoms, 6 bands): from 4 s (99 irreducible k-points) to 7 s (636 irreducible k-points) on 4 vCPUs (AMD EPYC), summing to 16 s.", "Together these used 19 vCPU-minutes."]}}